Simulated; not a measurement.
{"formula": "CoI2", "space_group": "P-3m1", "property": "relaxed structure and ground state", "method": {"name": "vdW-DF2", "program": "VASP 6.6.1", "in_general": "The crystal is relaxed with density functional theory in VASP, a plane-wave PAW code, using vdW-DF2, a nonlocal van der Waals functional, with spin. DFT starts from a learned potential's guess (PET-MAD or PET-OMat) where that lies near the starting structure, and from the starting structure too where the guess goes far. A few collinear magnetic orders are tried wherever a moment survives, and the relaxation keeps the starting symmetry unless such an order lowers it. All this is at 0 K, for perfectly ordered crystals, without zero-point energy, spin–orbit coupling or a Hubbard U. VASP gives the energies, forces and stresses, and our own optimiser moves the atoms and the cell, with the stress corrected for the finite cutoff.", "caveats": ["Spin–orbit coupling, which is left out, may narrow or close this gap. In our tests on 207 iodides, pooled over methods from PBE and r²SCAN to hybrids and G₀W₀, it took 0.2 eV off the gap in the median, and up to 0.5.", "This functional's exchange is a GGA's, which makes a magnetic insulator's gap far too narrow, or closes it. In our test rev-vdW-DF2 gave NiCl₂ 1.0 eV, where HSE06 gave 4.2."]}, "notes": ["This functional's exchange is a GGA's, which makes a magnetic insulator's gap far too narrow, or closes it. In our test rev-vdW-DF2 gave NiCl₂ 1.0 eV, where HSE06 gave 4.2."], "values": {"volume_Å3_per_atom": 34.38, "density_g_per_cm3": 5.03, "formation_energy_eV_per_atom": -0.094, "band_gap_eV": 0.3, "least_direct_gap_eV": 0.35, "magnetic_order": "antiferromagnetic", "net_spin_moment_μB_per_formula_unit": 0.0, "largest_atomic_spin_moment_μB": 2.4}, "structure": {"cell": {"a": 4.196, "c": 6.765}, "sites": [["Co", "1a", 0, 0, 0], ["I", "2d", "1/3", "2/3", 0.2362]], "relaxed_in": "vdW-DF2", "starting_structure": "a calculated one from the Materials Project", "before_relaxation": {"space_group": "P-3m1", "cell": {"a": 3.892, "c": 6.634}, "sites": [["Co", "1a", 0, 0, 0], ["I", "2d", "1/3", "2/3", 0.2228]]}}, "measured": ["Measured at an unlisted temperature: a = 3.960 Å and c = 6.650 Å (Wyckoff, Crystal Structures, volume 1, 1963; COD 9009100). The relaxed volume is 14.2% larger. Only the cell is compared, since that entry's coordinates are uncertain."], "notes_on_the_results": {"notes": ["Relaxed CoI₂: space group P-3m1, 3 atoms in the primitive cell, 34.38 Å³ per atom, 5.03 g/cm³", "Neighbours: Co has 6 I at 2.90 Å [CoI₆ octahedron]. I has 3 Co at 2.90 Å.", "The strongest bonds, judged by their lengths, form layers, and the shortest contact between those is I–I at 4.31 Å.", "Formation energy: −0.094 eV per atom, from ferromagnetic hcp Co (space group P6_3/mmc) and solid I₂ (space group Cmce).", "Magnetism: antiferromagnetic, with no net moment. Spins are parallel out to 4.20 Å, and opposed in all of the Co–Co pairs at 6.77 Å and in none at 7.27 Å. The spins form alternating (001) layers, 6.8 Å apart. The moments within atomic spheres, whose radii are about 0.4 of each atom's shortest bond and so grow with it, are Co ±2.40, I ±0.18 μB.", "This is the lowest state found from 12 collinear starts. On the structure relaxed from parallel spins, rougher runs with fewer k-points give the states these energies in meV per Co, by the share of Co–Co pairs that are opposed: this order (none at 4.20 Å, all at 6.84 Å and none at 7.27 Å), −11.6; none at 4.20 Å, half at 6.84 Å and none at 7.27 Å, −6.0; parallel, 0; 2/3 at 4.20 Å, none at 6.84 Å and 1/3 at 7.27 Å, +63. With each relaxed and with the full k-points, this state lies 12.4 meV per Co below parallel spins. The list leaves out further states, from +64 up.", "Band gap (vdW-DF2): 0.30 eV, indirect. The least direct gap is 0.35 eV. That is in the zone of the magnetic cell, which is twice as large as the crystal's primitive cell and folds its bands. Spin–orbit coupling, which is left out, may narrow or close this gap. In our tests on 207 iodides, pooled over methods from PBE and r²SCAN to hybrids and G₀W₀, it took 0.2 eV off the gap in the median, and up to 0.5."]}, "run_times": {"this_calculation": ["VASP, vdW-DF2 single point, 17 runs: from 13 s (3 atoms, 108 k-points, light settings) to 3.0 min (12 atoms, 48 k-points, spin-polarised, light settings) on 16 vCPUs, summing to 14 min.", "The learned potential PET-OMat, finite-difference Hessian to precondition DFT's relaxation, 4 runs: from 8 s to 9 s (both of those: 3 atoms) on 4 vCPUs, summing to 35 s.", "VASP, vdW-DF2 relaxation, 4 runs (spin-polarised): from 2.2 min (3 atoms, 240 k-points, 3 steps) to 11 min (3 atoms, 243 k-points, 9 steps) on 16 vCPUs, summing to 24 min.", "VASP, vdW-DF2 single point with band energies (6 atoms, 144 k-points, bands at 116 k-points, spin-polarised): 2.0 min on 16 vCPUs (AMD EPYC).", "Together these used 11 vCPU-hours."]}}